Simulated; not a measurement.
{"formula": "Pd2TiIn", "space_group": "Fm-3m", "property": "relaxed structure and ground state", "method": {"name": "B3LYP", "program": "dft", "in_general": "The crystal is relaxed with density functional theory in a plane-wave PAW code, using B3LYP, a hybrid functional that was fitted to molecules, with a fifth of exact exchange, with spin. DFT starts from a learned potential's guess (PET-MAD or PET-OMat) where that lies near the starting structure, and from the starting structure too where the guess goes far. A few collinear magnetic orders are tried wherever a moment survives, and the relaxation keeps the starting symmetry unless such an order lowers it. All this is at 0 K, for perfectly ordered crystals, without zero-point energy, spin–orbit coupling, a Hubbard U or long-range dispersion forces. Here r²SCAN relaxes each crystal first and searches its magnetic orders. B3LYP then relaxes it again on a coarser k-mesh, and its energy is corrected to the usual mesh by the change that r²SCAN shows between the two. In HSE06, where we tested it, that leaves an error of about 2 meV per atom in an insulator, and up to 20 in a metal. Where both functionals give a crystal no moments and a gap of over 0.15 eV, and r²SCAN shows that the coarser mesh displaces its structure, that is corrected in the same way."}, "notes": ["B3LYP began from r²SCAN's result, and ran on a coarser k-mesh. Its energy is corrected to the usual mesh by the change that r²SCAN shows between the two, which in a metal leaves it uncertain by 5 to 20 meV per atom."], "caution": "Some of these results are doubtful; see the notes after them.", "values": {"volume_Å3_per_atom": 17.17, "density_g_per_cm3": 9.08, "band_gap_eV": 0.0, "magnetic_order": "ferromagnetic", "net_spin_moment_μB_per_formula_unit": 0.77, "largest_atomic_spin_moment_μB": 0.61}, "structure": {"cell": {"a": 6.501}, "sites": [["Pd", "8c", 0.25, 0.25, 0.25], ["Ti", "4a", 0, 0, 0], ["In", "4b", 0.5, 0.5, 0.5]], "relaxed_in": "B3LYP", "starting_structure": "a calculated one from the Materials Cloud three-dimensional crystals database, as copied in the data set Massive Atomic Diversity", "before_relaxation": {"space_group": "Fm-3m", "cell": {"a": 6.359}, "sites": [["Pd", "8c", 0.25, 0.25, 0.25], ["Ti", "4a", 0, 0, 0], ["In", "4b", 0.5, 0.5, 0.5]]}}, "notes_on_the_results": {"notes": ["Relaxed Pd₂TiIn: space group Fm-3m, 4 atoms in the primitive cell, 17.17 Å³ per atom, 9.08 g/cm³", "Neighbours: Pd has 4 In at 2.81 Å, 4 Ti at 2.81 Å and 6 Pd at 3.25 Å. Ti has 8 Pd at 2.81 Å and 6 In at 3.25 Å. In has 8 Pd at 2.81 Å and 6 Ti at 3.25 Å.", "Formation energy: −0.637 eV per atom, from fcc Pd (space group Fm-3m, ferromagnetic in the lowest state that our search found in B3LYP, unlike the real metal), hcp Ti (space group P6_3/mmc) and tetragonal In (space group I4/mmm).", "Magnetism: ferromagnetic, with a net moment of 0.77 μB per formula unit (μ₀M = 0.130 T). The moments within atomic spheres, whose radii are about 0.4 of each atom's shortest bond and so grow with it, are Ti 0.61 μB. r²SCAN gives smaller moments or none. These came from a start with parallel high spins in B3LYP, which ended 7 meV per atom below its run from r²SCAN's state, before any atom moved. Opposed spins of that size weren't tried, so they may lie lower.", "The d or f electrons can settle in several states. Started with a U on them, they end 7 meV per atom lower than from the usual start, before B3LYP moves any atom, and that state is given. The U itself isn't in the result. In a metal so small a difference may come from the coarse k-mesh, so the other state may be the lower. In a magnetic alloy or element, B3LYP has several states of the d orbitals, and one of lower symmetry may lie below this one. In our tests in HSE06 one did in four of eight such metals, by 0.04 to 0.21 eV per atom.", "r²SCAN had relaxed the crystal to 16.39 Å³ per atom.", "Band gap (B3LYP): none, so it is a metal."], "on_the_method": {"caveats": ["The U itself isn't in the result. In a metal so small a difference may come from the coarse k-mesh, so the other state may be the lower. In a magnetic alloy or element, B3LYP has several states of the d orbitals, and one of lower symmetry may lie below this one. In our tests in HSE06 one did in four of eight such metals, by 0.04 to 0.21 eV per atom."]}}, "run_times": {"this_calculation": ["r²SCAN single point, 18 runs: from 3 s (4 atoms, 7×7×7 k-mesh) to 14 s (4 atoms, 15×15×15 k-mesh, spin-polarised) on 4 vCPUs (AMD EPYC), summing to 2.3 min.", "r²SCAN relaxation, 3 runs (4 atoms, 4 steps): from 8 s (8×8×8 k-mesh, spin-polarised) to 12 s (15×15×15 k-mesh) on 4 vCPUs (AMD EPYC), summing to 29 s.", "B3LYP single point, 3 runs (4 atoms, 7×7×7 k-mesh): from 25 s to 2.2 min (spin-polarised) on 16 vCPUs, summing to 3.3 min.", "B3LYP relaxation, 2 runs (4 atoms, 7×7×7 k-mesh, 5 steps): 76 s and 3.9 min (spin-polarised) on 16 vCPUs (AMD EPYC).", "Together these used 2.5 vCPU-hours."]}}